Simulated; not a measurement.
{"formula": "V4Mo3Al", "space_group": "P4/mmm", "property": "relaxed structure and formation energy", "method": {"name": "r²SCAN", "program": "dft", "known_error": "On alloys and other crystals with few anions or none in our tests, it missed measured formation enthalpies by 0.05 eV per atom and volumes by 1.5% on average. Its competing phases and elements may have used any of our builds. Put on one zero, their energies agreed within 0.13 meV per atom in nine of ten, but about one magnetic run in fifty ended in another state."}, "notes": ["A learned potential took the relaxation's first steps, and DFT finished it. No distortion of lower symmetry was looked for, except any that an order of spins or orbitals brings, so the crystal may be unstable against one.", "The hull is built from a list of measured and predicted phases of these elements, in the same method. Most of those were relaxed by a learned potential and then loosely by DFT, which in a few left the potential's cell as it was.", "In our tests the cohesive energies of 22 transition metals missed by 0.4 eV per atom on average, and a compound carries its elements' errors in proportion.", "The states at the Fermi level are averaged over about 0.1 eV.", "A label such as Mo1 counts that element's sites, in the structure's order.", "The formation energy is relative to bcc V, bcc Mo and fcc Al.", "Our list of phases has no other structure of this formula, so none was compared."], "values": {"formation_energy_eV_per_atom": -0.163, "energy_above_hull_meV_per_atom": 42, "cohesive_energy_eV_per_atom": 5.06, "band_gap_eV": 0.0, "states_at_fermi_level_per_eV_per_atom": 0.55, "unenhanced_sommerfeld_coefficient_mJ_per_K2_per_mol_of_atoms": 1.3, "density_g_per_cm3": 7.52, "volume_Å3_per_atom": 14.32, "magnetic_order": "none", "dimensions_of_bonding": 3, "is_polar": false, "nearest_neighbours_Å": {"V–Mo": 2.62, "V–Al": 2.68}, "neighbours": {"V": "6 Mo (4 at 2.62 and 2 at 2.68 Å), 2 Al at 2.68 Å and 6 V (1 at 2.94, 4 at 3.07 and 1 at 3.15 Å)", "Mo1": "8 V at 2.62 Å and 6 Mo (2 at 3.04 and 4 at 3.07 Å)", "Mo2": "8 V at 2.68 Å, 2 Mo at 3.04 Å and 4 Al at 3.07 Å", "Mo3": "8 V at 2.62 Å, 2 Al at 3.04 Å and 4 Mo at 3.07 Å", "Al": "8 V at 2.68 Å and 6 Mo (2 at 3.04 and 4 at 3.07 Å)"}, "lowest_mixture_of_other_formulas": [{"formula": "V2Mo3", "space_group": "R-3m", "share_of_atoms": 0.5, "formation_energy_eV_per_atom": -0.137, "structure_is_from": "Alexandria"}, {"formula": "V3Al", "space_group": "Fm-3m", "share_of_atoms": 0.4, "formation_energy_eV_per_atom": -0.278, "structure_is_from": "our own calculations"}, {"formula": "Mo3Al", "space_group": "Pm-3n", "share_of_atoms": 0.1, "formation_energy_eV_per_atom": -0.257, "structure_is_from": "the Materials Project"}], "energy_above_that_mixture_meV_per_atom": 42}, "structure": {"cell": {"a": 4.34, "c": 6.083}, "sites": [["V", "4i", 0, 0.5, 0.2413], ["Mo", "1a", 0, 0, 0], ["Mo", "1b", 0, 0, 0.5], ["Mo", "1c", 0.5, 0.5, 0], ["Al", "1d", 0.5, 0.5, 0.5]], "relaxed_in": "r²SCAN", "before_relaxation": {"source": "a calculated one from the Alexandria database", "space_group": "P4/mmm", "cell": {"a": 4.36, "c": 6.123}, "sites": [["V", "4i", 0, 0.5, 0.2414], ["Mo", "1a", 0, 0, 0], ["Mo", "1b", 0, 0, 0.5], ["Mo", "1c", 0.5, 0.5, 0], ["Al", "1d", 0.5, 0.5, 0.5]]}}, "notes_on_the_results": {"notes": ["The relaxed crystal is itself among the listed phases, one from Alexandria.", "No lower state came from starting with parallel or opposed spins."]}, "run_times": {"relaxation_and_ground_state": ["The learned potential PET-OMat, first guess at the structure, which DFT may not use (8 atoms): 7 s on 4 vCPUs (AMD EPYC).", "r²SCAN single point, 10 runs: from 4 s (8 atoms, 256 k-points, light settings) to 26 s (16 atoms, 128 k-points, spin-polarised, light settings) on 4 vCPUs, summing to 2.4 min.", "r²SCAN relaxation (8 atoms, 360 k-points, 4 steps): 9 s on 4 vCPUs (Intel Xeon 6975P-C).", "r²SCAN single point with band energies (8 atoms, 392 k-points, bands at 193 k-points): 17 s on 4 vCPUs (Intel Xeon Platinum 8488C).", "Together these used 12 vCPU-minutes."]}}